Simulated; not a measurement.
{"formula": "C3H3InO6", "space_group": "P6_3", "property": "point defect", "of": {"defect": "interstitial In"}, "method": {"name": "r²SCAN+rVV10 supercell at one k-point, searched from several starting structures in PBEsol, corrected for its size, and set against HSE06's band edges", "program": "VASP 6.6.1, with our DFT code for the band edges and the permittivity, and pydefect 0.10.1 for the correction"}, "notes": ["Charges from +3 to −3 were calculated, in a supercell of 156 atoms whose images lie 12.5 Å apart. There, at one mean-value k-point, away from Γ, VASP relaxed 15 defect structures with PBEsol, and then, with r²SCAN+rVV10, the best at each charge that the defect held. A relaxation stops, often at its first step in the second functional, once it is predicted to gain under 4 meV more in the first or 8 meV in the second, and that gain is counted. One that runs out of steps may have up to 50 meV left. The size correction (after Kumagai and Oba) uses a static permittivity of 4.6 to 5.0 by axis.", "The remaining notes are on the crystal's structure and ground state.", "The gap in r²SCAN+rVV10 is typically 20 to 30% too narrow, by our tests."], "caution": "Some of these results are doubtful; see the notes after them.", "structure": {"cell": {"a": 12.521, "c": 6.734}, "sites": [["In", "6c", 0.0199, 0.3458, 0], ["H", "6c", -0.0148, 0.1419, 0.6744], ["H", "6c", 0.2039, 0.6971, 0.788], ["H", "6c", 0.2197, 0.5382, 0.268], ["C", "6c", 0.0802, 0.2182, 0.6601], ["C", "6c", 0.1251, 0.6066, 0.8239], ["C", "6c", 0.2243, 0.7639, 0.2827], ["O", "6c", 0.0196, 0.5775, 0.7601], ["O", "6c", 0.0477, 0.8485, 0.5531], ["O", "6c", 0.1124, 0.3187, 0.7478], ["O", "6c", 0.1469, 0.5374, 0.9313], ["O", "6c", 0.1555, 0.6815, 0.4043], ["O", "6c", 0.1736, 0.3647, 0.1812]], "relaxed_in": "r²SCAN+rVV10", "starting_structure": "a measured one from the Crystallography Open Database"}, "values": {"stable_charges": null, "transition_levels": null, "formation_energy_with_fermi_level_at_valence_band_top_eV": null, "formation_energy_with_fermi_level_in_mid_gap_eV": null}, "ground_state": {"method": "r²SCAN+rVV10", "program": "our DFT code", "energy_above_hull_meV_per_atom": 130, "magnetic_order": "none"}, "notes_on_the_results": {"notes": ["The band edges are HSE06's, by our DFT code, 6.8 eV apart. Aligned by the mean electrostatic potential, HSE06's valence-band top lies 0.78 eV below r²SCAN+rVV10's, and its conduction-band bottom 0.57 eV above r²SCAN+rVV10's, whose gap is 5.46 eV with the supercell's settings. Unless it is said below, a deep level stays put while those edges move, so its depth changes by that edge's shift.", "The defect's levels aren't settled, since at a charge of +3 a run didn't finish or didn't settle, and at a charge of −3 the whole cell rearranged.", "The study goes on without counting those runs of the defect, so none of the numbers below is settled. That leaves no calculated state at a charge of −3, though one there may be stable. It may lie far lower, so any formation energy below may be far too high, and any charge beyond those that were calculated is a guess. As the Fermi level rises through the gap, the defect's charge goes from +3 to +1, then −1, then −2. (+3/+1) lies 1.63 eV above the valence-band top and 5.17 eV below the conduction-band bottom. It takes more than one electron at once (negative U), and there the charge +2 lies 0.37 eV higher. (+1/−1) lies 4.58 eV above the valence-band top and 2.23 eV below the conduction-band bottom. It takes more than one electron at once (negative U), and there the charge 0 lies 0.22 eV higher. (−1/−2) lies 6.03 eV above the valence-band top and 0.78 eV below the conduction-band bottom.", "At a charge of +3, it has 6 O at 2.08 to 2.33 Å, and one H atom has moved 2.2 Å off its site. At a charge of +1, it has 3 O at 2.62 Å, 6 H at 2.96 to 3.03 Å and 3 C at 3.06 Å, and 3 H atoms have moved 0.7 to 0.9 Å away from it. At a charge of −1, it has 3 O at 2.45 to 2.93 Å and 4 H at 2.96 to 2.99 Å, and one O atom has moved 2.0 Å away from it. At a charge of −2, with one unpaired electron and 73% of the atoms' spin on one C, one O and one In, it has 3 O at 2.52 to 2.85 Å, 1 C at 2.54 Å and 3 H at 2.93 to 3.05 Å, and one O atom has moved 2.0 Å off its site.", "Formation energy, not settled: 2.64 eV with the Fermi level in mid-gap (−4.02 eV at the valence-band top and 0.82 eV at the conduction-band bottom), with a chemical potential, counted from the element at 0 K, of −1.72 eV for In, in equilibrium with elemental C, solid CO₂ from the Materials Project, solid In(OH)₃ from the Materials Project and solid InO(OH) from the Materials Project. By these energies the crystal can't form from H₂ and O₂ at 1000 K and 1 bar (−0.71 eV for H and −1.10 eV for O), so, of the growths that its competing phases allow, the one that needs the least of those gases is taken, whether or not it is the best. Where the energy is below zero, the defect would form until it had moved the Fermi level. These energies put the crystal 130 meV per atom above its competing phases of other formulas, so it is taken as level with them, which narrows the chemical potentials' range or fixes them.", "At a charge of −1 the defect can capture a hole from the valence-band top, which frees 4.35 eV. Its luminescence isn't settled, since its levels aren't, so these numbers are only for information. The atoms then move, by 8.2 amu^½ Å in mass-weighted distance, and give 1.85 eV to phonons, so the emission peaks at 2.51 eV. Of that relaxation, 0.26 eV is the correction for the cell's size, mostly for the ions' polarisation beyond it. The motion and its forces are only those within the cell. By the forces that set off that motion, the phonons' mean energy is 45 meV, and so the Huang–Rhys factor is 41. That makes the band 0.68 eV wide at half its height in the cold, and 0.81 eV at 300 K. The two states' parabolas cross 0.85 eV up, which is the classical barrier to capture without light. Any error in HSE06's gap passes into these energies. This capture is at the level (0/−1), 4.35 eV above the valence-band top and 2.45 eV below the conduction-band bottom. That isn't among the levels above, since the state at a charge of 0 misses being stable by 0.22 eV where it comes nearest. In that state, with one unpaired electron and 51% of the atoms' spin on one In, it has 3 O at 2.50 to 2.95 Å and 4 H at 2.87 to 3.01 Å, and one O atom has moved 1.9 Å away from it.", "At a charge of +3, −1 and −3 at least one starting structure didn't settle, or rearranged the whole cell, and is left out.", "These further numbers aren't settled. A state at a charge of −3 isn't counted, since the whole cell rearranged. If it is counted, then by r²SCAN+rVV10's own states, at +3, +2, +1, 0, −1, −2 and −3, (−1/−3) lies 1.18 eV below the conduction-band bottom.", "Each charge's spin was chosen at a k-point that splits degenerate levels, and in PBEsol unless another came close there, so a higher one may be the true one. Only its likeliest places were calculated, so a lower one may have been missed. At a charge of −1 it has pushed one O so far that it may have taken that atom's site, and left that atom as the interstitial. The two may then cost less apart. Only the nearest neighbours are listed, so longer bonds may be left out."], "on_the_method": {"known_error": "This sort of defect wasn't checked systematically, but donors' levels deeper than 0.1 eV were 0.4 eV from measured ones on average, and anion vacancies' 0.6 eV; formation energies were 0.5 eV off for Schottky and Frenkel pairs, nearly all in halides, and a like calculation of neutral oxygen vacancies was 0.8 eV off."}}, "run_times": {"this_property": ["Our DFT code, r²SCAN single point, 2 runs (78 atoms): 17 s (16 k-points) and 25 s (54 k-points) on 16 vCPUs.", "Our DFT code, r²SCAN single point with band energies, 3 runs (78 atoms): from 13 s (16 k-points, bands at 3 k-points) to 29 s (16 k-points, bands at 28 k-points) on 16 vCPUs (AMD EPYC), summing to 61 s.", "Our DFT code, HSE06 single point (78 atoms, 12 k-points): 3.9 min on 32 vCPUs (Intel Xeon).", "Our DFT code, r²SCAN DFPT Γ-point phonons, permittivity and Born charges with their ground state (78 atoms, 16 k-points, further k-points of its own for the field's response): 7.1 min on 16 vCPUs (AMD EPYC).", "pydefect, finite-size charge corrections, 25 runs: 1 to 5 s each on 4 vCPUs, summing to 65 s.", "Its runs, timed or not, include those on the perfect crystal, and any on an element, but not those behind its hull of competing phases."]}}